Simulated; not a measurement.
{"formula": "BaMnP2O7", "space_group": "P-1", "property": "electric field gradients and quadrupole couplings", "method": {"name": "r²SCAN+U (U = 1.7 eV on Mn)", "program": "dft", "known_error": "In our tests on 74 crystals, none a known magnet or with a U, 83 quadrupole couplings lay typically 10% from the measured ones, but small ones can be far off, and in four salts with nearly degenerate d orbitals Fe's Mössbauer splittings were mostly 1.6 to 3 times too large."}, "notes": ["The gradients are for atoms at rest. Vzz is the tensor's principal value of largest size. A coupling is the size of eQVzz/h, for the isotope's tabulated quadrupole moment Q (Stone, IAEA, INDC(NDS)-0833, 2021). A site's number counts its element's sites in the structure's order.", "The gradients are those of the magnetic state, whose order, uneven filling of the orbitals or slight distortion can give a site a gradient or an asymmetry that the structure's symmetry forbids. Where it makes a site's atoms differ, the largest is given. An NQR line leaves out the hyperfine field of that order, which would split it.", "The remaining notes are on the crystal's structure and ground state.", "In our tests on oxides of divalent Mn or Ni, the gap in r²SCAN with a U was mostly too narrow, by up to 1.8 eV.", "r²SCAN+U can choose the wrong magnetic order, or give one to a crystal that really has none."], "values": {"sites": {"Ba": {"Vzz_1e21_V_per_m2": 8.8, "asymmetry": 0.6, "isotope": "137Ba", "quadrupole_coupling_size_MHz": 50.2, "highest_NQR_line_MHz": 26.6}, "Mn": {"Vzz_1e21_V_per_m2": 6.58, "asymmetry": 0.48, "Vzz_axis": "at 85° to its shortest bond (to O)", "isotope": "55Mn", "quadrupole_coupling_size_MHz": 52.5, "highest_NQR_line_MHz": 15.1}, "P1": {"Vzz_1e21_V_per_m2": 5.85, "asymmetry": 0.74}, "P2": {"Vzz_1e21_V_per_m2": 5.33, "asymmetry": 0.3}, "O1": {"Vzz_1e21_V_per_m2": 8.31, "asymmetry": 0.26, "isotope": "17O", "quadrupole_coupling_size_MHz": 5.14, "highest_NQR_line_MHz": 1.52}, "O2": {"Vzz_1e21_V_per_m2": 8.34, "asymmetry": 0.31, "isotope": "17O", "quadrupole_coupling_size_MHz": 5.16, "highest_NQR_line_MHz": 1.52}, "O3": {"Vzz_1e21_V_per_m2": 8.12, "asymmetry": 0.23, "isotope": "17O", "quadrupole_coupling_size_MHz": 5.03, "highest_NQR_line_MHz": 1.49}, "O4": {"Vzz_1e21_V_per_m2": 12.8, "asymmetry": 0.52, "isotope": "17O", "quadrupole_coupling_size_MHz": 7.89, "highest_NQR_line_MHz": 2.26}, "O5": {"Vzz_1e21_V_per_m2": 7.7, "asymmetry": 0.02, "isotope": "17O", "quadrupole_coupling_size_MHz": 4.77, "highest_NQR_line_MHz": 1.43}, "O6": {"Vzz_1e21_V_per_m2": 8.9, "asymmetry": 0.38, "isotope": "17O", "quadrupole_coupling_size_MHz": 5.51, "highest_NQR_line_MHz": 1.61}, "O7": {"Vzz_1e21_V_per_m2": 8.32, "asymmetry": 0.21, "isotope": "17O", "quadrupole_coupling_size_MHz": 5.15, "highest_NQR_line_MHz": 1.53}}}, "structure": {"cell": {"a": 5.475, "b": 7.21, "c": 7.609, "alpha": 102.42, "beta": 90.58, "gamma": 93.63}, "sites": [["Ba", "2i", 0.2224, 0.2712, 0.4342], ["Mn", "2i", 0.2057, 0.1224, 0.8971], ["P", "2i", 0.2856, 0.6766, 0.9025], ["P", "2i", 0.2871, 0.7681, 0.2929], ["O", "2i", 0.0656, 0.8899, 0.3059], ["O", "2i", 0.0944, 0.8268, 0.9013], ["O", "2i", 0.2274, 0.4945, 0.7692], ["O", "2i", 0.2667, 0.6245, 0.0988], ["O", "2i", 0.2797, 0.6483, 0.4333], ["O", "2i", 0.4577, 0.2304, 0.1074], ["O", "2i", 0.4742, 0.1089, 0.698]], "relaxed_in": "r²SCAN+U (U = 1.7 eV on Mn)", "starting_structure": "a calculated one from the Materials Project"}, "ground_state": {"method": "r²SCAN+U", "program": "dft", "energy_above_hull_meV_per_atom": 0, "magnetic_order": "antiferromagnetic"}, "notes_on_the_results": {"notes": ["By Löwdin's projections, Mn's d orbitals hold 5.19 electrons, and dxy + dx²−y² − (dxz + dyz)/2 − dz² is +0.04, with z along the axis of Vzz. These counts move charge from anions to cations, so they compare only between sites with like neighbours, and to about 0.03 electron. A positive imbalance makes Vzz more positive, but uneven p orbitals, which aren't counted, often outweigh it."]}, "run_times": {"this_property": ["r²SCAN+U single point with electric field gradients (44 atoms, 72 k-points, spin-polarised): 45 s on 16 vCPUs (AMD EPYC).", "r²SCAN+U single point (44 atoms, 72 k-points, spin-polarised): 1.7 min on 16 vCPUs (AMD EPYC).", "Together these used 40 vCPU-minutes."]}}